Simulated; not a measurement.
{"formula": "Mg3Ni2Rh", "space_group": "P-3m1", "property": "orbital make-up of the electronic states", "method": {"name": "r²SCAN, with Löwdin's projections of the states", "program": "our DFT code", "known_error": "In our tests on 61 crystals, our DFT code and VASP agreed within 0.05 eV on a centre and 1 point on a share nine times in ten, but another choice of orbitals often changes a share by 10 to 60% of itself, and typically moves a centre by 0.1 eV, or by 0.3 for an early metal's d and 0.7 for a metal's p."}, "notes": ["Our DFT code projects the states on free atoms' orbitals, made orthogonal by Löwdin's method, and our own script averages over energy, so counts and shares are approximate.", "A shell's centre is the mean energy of the middle 80% of its filled states, over all its element's atoms, and its marks are the means around their 10% and 90% points. Its count includes its share of the bonds, so a formally empty shell has one too.", "Energies are from the Fermi level, and states are counted down to −12 eV. A shell may have gaps between its marks, so its centre is a mean and needn't be a level. Weight in a distant band can pull a mark far out, and the centre too.", "Densities of states are of both spins, and are converged to about 5%, except beside narrow peaks and in dips. Those at the Fermi level are averaged over about 0.1 eV, so beside a steep edge they take in its tail."], "caution": "Some of these results are doubtful; see the notes after them.", "structure": {"cell": {"a": 4.296, "c": 10.513}, "sites": [["Mg", "2c", 0, 0, 0.2485], ["Mg", "2d", "1/3", "2/3", 0.082], ["Mg", "2d", "1/3", "2/3", 0.5834], ["Ni", "1a", 0, 0, 0], ["Ni", "1b", 0, 0, 0.5], ["Ni", "2d", "1/3", "2/3", 0.8357], ["Rh", "2d", "1/3", "2/3", 0.3317]], "relaxed_in": "r²SCAN", "starting_structure": "a calculated one from the Alexandria database"}, "values": {"filled_shells": {"Ni 3d": {"electrons_per_atom": 9.1, "centre_eV": -1.44, "lower_mark_eV": -2.5, "upper_mark_eV": -0.8}, "Rh 4d": {"electrons_per_atom": 9.0, "centre_eV": -2.12, "lower_mark_eV": -3.5, "upper_mark_eV": -0.9}}, "states_at_the_fermi_level_per_eV_per_atom": 0.19, "mean_states_per_eV_per_atom_in_ranges_from_the_fermi_level": {"−1.5 to 0 eV": 1.7, "−0.3 to 0 eV": 0.37, "0 to 0.3 eV": 0.17, "0 to 1.5 eV": 0.34}, "shares_at_the_fermi_level_percent": {"Ni 3d": 29, "Rh 4d": 16, "the rest": 55}, "states_at_the_fermi_level_per_eV_per_atom_of_its_element": {"Ni 3d": 0.17, "Rh 4d": 0.18}}, "ground_state": {"method": "r²SCAN", "program": "our DFT code", "energy_above_hull_meV_per_atom": 48, "magnetic_order": "none"}, "notes_on_the_results": {"notes": ["Within 1.5 eV of the Fermi level the density of states, per eV and atom and averaged over about 0.1 eV, is highest (3.99) at −1.15 eV. It stays above half of that from −1.58 to −0.83 eV, which reaches beyond those 1.5 eV. Within 1.5 eV of the Fermi level it is lowest (0.17) at +0.15 eV.", "The rest of the states lies in shells that aren't named, such as most elements' outer s, or in no orbital, as between the atoms. At the Fermi level it is so large that the named shells are a poor description. Most metals' empty p shells aren't projected on, so their neighbours' counts and shares take in part of that weight."]}, "run_times": {"this_property": ["Our DFT code, r²SCAN single point with density of states (12 atoms, 400 k-points, 2,268-point k-mesh for the density of states): 23 s on 16 vCPUs (AMD EPYC)."]}}